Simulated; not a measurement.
{"formula": "Na3NdPm2S6", "space_group": "C2/m", "property": "Bader charges", "method": {"name": "r²SCAN, with Bader's analysis of the density", "program": "our DFT code", "known_error": "In our tests on ten compounds of lanthanides with 4f in the core, our DFT code's charge on the lanthanide was 0.03 to 0.08 e higher than VASP's, and no other element's differed by more."}, "notes": ["A Bader charge is not an oxidation state: in a salt it's usually smaller, and in an alloy it also counts how the atoms share the space.", "Our own script averages the atoms' charges, and gives any maximum of the density on a bond between two like atoms of a non-metal or metalloid to those atoms.", "The remaining notes are on the crystal's structure and ground state.", "Nd and Pm are calculated as trivalent, with their 4f electrons held in the core, so those moments and levels are left out. Their PAW files are pslibrary's, regenerated with an added f projector that was set by agreement with VASP.", "The gap in r²SCAN is usually too narrow, but the 4f levels that are left out, above all Pr's and Tb's, can really lie inside a wide gap, and make the real one narrower still."], "structure": {"cell": {"a": 7.106, "b": 12.307, "c": 7.051, "beta": 109.63}, "sites": [["Na", "2a", 0, 0, 0], ["Na", "4g", 0, 0.3332, 0], ["Nd", "2d", 0, 0.5, 0.5], ["Pm", "4h", 0, 0.1667, 0.5], ["S", "4i", 0.2431, 0, 0.7347], ["S", "8j", 0.2457, 0.3324, 0.7344]], "relaxed_in": "r²SCAN", "starting_structure": "a calculated one from the Alexandria database"}, "values": {"mean_charges_e": {"Na": 0.87, "Nd": 1.96, "Pm": 1.95, "S": -1.41}, "mean_basin_volumes_Å3": {"Na": 9.6, "Nd": 18.9, "Pm": 18.3, "S": 34.3}}, "ground_state": {"method": "r²SCAN", "program": "our DFT code", "energy_above_hull_meV_per_atom": 0, "magnetic_order_without_4f_moments": "none"}, "run_times": {"this_property": ["Our DFT code, r²SCAN single point with Bader charges (12 atoms, 135 k-points): 33 s on 4 vCPUs (Intel Xeon)."]}}